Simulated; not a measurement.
{"formula": "Bi2MnTe4", "space_group": "R-3m", "property": "the elastic constants, and the bulk, shear and Young's moduli", "method": {"name": "small strains, starting from the crystal as relaxed in BEEF-vdW", "program": "VASP 6.6.1", "run_in": "BEEF-vdW", "as_run": ["VASP strained the relaxed crystal, in BEEF-vdW."], "by_quantity": ["bulk modulus: BEEF-vdW, Hill's mean"], "in_general": "The cell is strained slightly along each independent direction, its atoms are relaxed, and the elastic constants are read from the stresses, in the ground state's own method and magnetic order. The moduli are Hill's means for a dense polycrystal at 0 K. They say how a perfect crystal gives at first, and nothing of when it yields or breaks. Our DFT code, VASP or ABINIT gives the forces and stresses, and our own scripts fit the constants to them. Outside our DFT code they also relax the atoms, and they correct VASP's stress for its cutoff."}, "notes": ["VASP strained the relaxed crystal, in BEEF-vdW."], "caution": "Some of these results are doubtful; see the notes after them.", "structure": {"cell": {"a": 4.396, "c": 42.844}, "sites": [["Bi", "6c", 0, 0, 0.4205], ["Mn", "3a", 0, 0, 0], ["Te", "6c", 0, 0, 0.1281], ["Te", "6c", 0, 0, 0.2972]], "relaxed_in": "BEEF-vdW", "starting_structure": "a measured one from the Crystallography Open Database"}, "values": {"bulk_modulus_in_GPa": 18, "shear_modulus_in_GPa": 12, "Young's_modulus_in_GPa": 30}, "notes_on_the_results": {"notes": ["Elastic constants in GPa (atoms relaxed under strains of about 1%, x along a and y in the plane of a and b, averaged over magnetic domains): C₁₁ = 52.8, C₁₂ = 17.6, C₁₃ = 9.0, C₃₃ = 16.3, C₄₄ = 10.1, C₁₄ = 3.0.", "A polycrystal, by Hill's mean: bulk modulus 18.1 GPa, shear modulus 12.1 GPa, Young's modulus 29.7 GPa, Poisson's ratio 0.23. The crystal is so anisotropic that the mean is only a rough guide, since Reuss's and Voigt's bounds put the bulk modulus between 14.7 and 21.5 GPa."]}, "run_times": {"this_calculation": ["The learned potential PET-OMat, finite-difference Hessian to precondition DFT's relaxation, 9 runs (14 atoms): 11 to 13 s each on 4 vCPUs (AMD EPYC), summing to 1.8 min.", "VASP, BEEF-vdW relaxation in a fixed cell for the elastic constants, 9 runs (14 atoms, 120 k-points, spin-polarised): from 20 min (3 steps) to 2.0 h (4 steps) on 16 vCPUs, summing to 8.1 h.", "VASP, BEEF-vdW single point for the elastic constants (14 atoms, 120 k-points, spin-polarised): 13 min on 16 vCPUs (AMD EPYC).", "Together these used 133 vCPU-hours."]}}